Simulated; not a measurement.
{"formula": "CsK3Na2Bi2", "space_group": "P3m1", "property": "refractive index and optical absorption", "method": {"name": "r²SCAN+rVV10 by independent particles, moved to HSE06's gap, without excitons, local fields, phonons or spin–orbit coupling", "program": "dft", "known_error": "In our test on PbTe, whose gap spin–orbit coupling nearly closes, this method falsely made it a solar cell of 28% efficiency."}, "notes": ["If p, d or f levels of Bi form a band edge, spin–orbit coupling mixes them, which can brighten a weak or forbidden transition, though not one that parity forbids, and can shrink the spread between polarisations.", "The remaining notes are on the crystal's structure and ground state.", "Without spin–orbit coupling, the gap in r²SCAN+rVV10 of a compound of Pb, Bi or Po can be far wider than the real one, as it is in PbTe and Bi₂Te₃.", "With spin–orbit coupling a gap in r²SCAN+rVV10 is usually too narrow, so it needn't be nearer the real one than the gap without."], "caution": "Some of these results are doubtful; see the notes after them.", "structure": {"cell": {"a": 5.724, "c": 11.548}, "sites": [["Cs", "1a", 0, 0, 0], ["K", "1a", 0, 0, 0.3317], ["K", "1b", "1/3", "2/3", 0.497], ["K", "1b", "1/3", "2/3", 0.8176], ["Na", "1c", "2/3", "1/3", 0.1872], ["Na", "1c", "2/3", "1/3", 0.6516], ["Bi", "1a", 0, 0, 0.6552], ["Bi", "1b", "1/3", "2/3", 0.1778]], "relaxed_in": "r²SCAN+rVV10", "starting_structure": "a calculated one from the Open Quantum Materials Database"}, "values": {"refractive_index_at_long_wavelengths": 2.83, "electronic_permittivity": 7.99, "refractive_index_at_589_nm": 3.15, "refractive_index_at_589_nm_by_polarisation": {"across c": 3.19, "along c": 3.06}, "birefringence_at_long_wavelengths": 0.168, "birefringence_at_589_nm": 0.133, "abbe_number": null, "onset_of_direct_absorption_at_1_per_μm_eV": 0.66, "onset_above_band_gap_eV": 0.22, "onset_of_direct_absorption_at_10_per_μm_eV": 1.78, "direct_absorption_at_589_nm_per_μm": 34, "efficiency_of_an_ideal_solar_cell_0.5_μm_thick_by_direct_absorption_percent": 10.5}, "ground_state": {"method": "r²SCAN+rVV10", "program": "dft", "energy_above_hull_meV_per_atom": 24, "magnetic_order": "none"}, "notes_on_the_results": {"notes": ["Spin–orbit coupling takes much of HSE06's gap, so this spectrum, which lacks it, may be far from the real one.", "Every transition is moved up by 0.07 eV, which makes the least direct gap 0.44 eV, as in HSE06. That is also its band gap.", "The transition across r²SCAN+rVV10's least direct gap, at Γ, is forbidden or nearly so: its Kane energy 2|p|²/m is under 0.01 eV. The first transition at that point whose mean Kane energy is 1 eV or more lies 0.16 eV higher.", "Some polarisation reaches 1 per μm at 0.64 eV, and at 0.91 eV all of them do, a spread of 0.27 eV. By axis, it is first reached at 0.64 eV across c and 0.91 eV along c.", "Up to 7 eV, the mean ε₂, smoothed by 0.1 eV, has peaks of 9.6 at 2.2 eV and 10 at 3.1 eV.", "Light of 589 nm lies above the direct gap, so the index there is the real part of a complex one, which we haven't tested and which can change fast with the wavelength. The mean index doesn't rise from 656 nm to 486, where it is 3.51 and 1.83, so it has no Abbe number.", "Sunlight (AM1.5G) offers 66.8 mA/cm² above the band gap of 0.44 eV, of which a film 500 nm thick on a mirror, with no reflection at its front, absorbs 59.7. With only the radiative loss of a perfect absorber with that gap, a film's efficiency would be 10.5%.", "Spin–orbit coupling, which is left out, leaves little or no band gap, and may move the onsets too. A solar cell's efficiency could be far from this one.", "The onsets share the error of HSE06's gap. In our tests on 27 semiconductors to which it gave under 1 eV, HSE06 missed the measured gap by 0.2 eV on average."]}, "run_times": {"this_property": ["HSE06 single point with band energies (8 atoms, 75 k-points, bands at 5 k-points): 40 s on 16 vCPUs (AMD EPYC).", "r²SCAN+rVV10 single point with independent-particle optics (8 atoms, 108 k-points, 97 bands, k·p interpolation between the k-points): 33 s on 4 vCPUs (AMD EPYC).", "r²SCAN+rVV10 single point with independent-particle optics (8 atoms, 108 k-points, 1 k-point for the optics, 12 empty bands): 24 s on 4 vCPUs (AMD EPYC).", "Together these used 14 vCPU-minutes."]}}